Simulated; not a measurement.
{"formula": "Ag2In2SiS6", "space_group": "Cc", "property": "surface energy and band edges", "of": {"face": "(0 0 1)", "terminations": ["S, with AgIn at 0.19 Å beneath it as cut", "S, with InS2 at 0.22 Å beneath it as cut"]}, "method": {"name": "r²SCAN on a slab", "program": "dft"}, "notes": ["The cut breaks 4.5 In–S (2.48 to 2.51 Å) and 2.3 Ag–S (2.68 Å) bonds per nm², for the two new faces together.", "The slab's two sides differ, so its energy and stress are their means, and any pair of numbers is in the order of the terminations.", "The slab is bare and stoichiometric. A learned potential (PET-OMat) chose its cut.", "The remaining notes are on the crystal's structure and ground state.", "r²SCAN puts Cu's and Ag's filled d levels too high, so such a compound's gap is typically 0.6 to 1.1 eV too narrow, and can close."], "caution": "Some of these results are doubtful; see the notes after them.", "structure": {"cell": {"a": 12.247, "b": 7.209, "c": 12.225, "beta": 109.39}, "sites": [["Ag", "4a", 0, 0.0871, 0], ["Ag", "4a", 0.1998, 0.2908, 0.6515], ["In", "4a", 0.019, 0.4055, 0.3023], ["In", "4a", 0.3388, 0.0616, 0.0001], ["Si", "4a", 0.2722, 0.2327, 0.2445], ["S", "4a", 0.0087, 0.2633, 0.4838], ["S", "4a", 0.2021, 0.2564, 0.0613], ["S", "4a", 0.2011, 0.003, 0.7994], ["S", "4a", 0.2231, 0.474, 0.3183], ["S", "4a", 0.393, 0.2293, 0.6156], ["S", "4a", 0.4551, 0.2401, 0.2957]], "relaxed_in": "r²SCAN", "starting_structure": "a calculated one from the Materials Project", "slab": {"atoms": 44, "thickness_A": 23.1, "surface_cell": {"a": 7.11, "b": 7.11, "gamma": 119.0}}}, "values": {"mean_surface_energy_J_per_m2": null, "ionisation_energy_eV": null, "electron_affinity_eV": null}, "ground_state": {"method": "r²SCAN", "program": "dft", "energy_above_hull_meV_per_atom": 0, "magnetic_order": "none"}, "notes_on_the_results": {"notes": ["As cut, the slab has an electric field inside, from a polar cut or from charge that passes between its sides, and it wasn't relaxed. Another termination of this face needn't have one. Such a field tilts a slab's levels, and makes its energy depend on its thickness. So its figures are unreliable, and none is given as a value."], "on_the_method": {"known_error": "None applies, since it gives no value."}}, "run_times": {"this_property": ["The learned potential PET-OMat, first guess at the structure, which DFT may not use (22 atoms): 8 s on 4 vCPUs (Intel Xeon).", "The learned potential PET-OMat, screening and relaxations of candidate slabs, 5 runs (at most 128 atoms): from 1.8 min (1 face) to 8.4 min (14 faces) on 16 vCPUs (AMD EPYC), summing to 19 min.", "r²SCAN single point, 29 runs: from 21 s (44 atoms, 6 k-points, cell with vacuum) to 11 min (88 atoms, 40 k-points, cell with vacuum) on 16 vCPUs (AMD EPYC), summing to 75 min.", "r²SCAN single point, 6 runs: from 32 s (22 atoms, 3×3×3 k-mesh) to 46 s (22 atoms, 28 k-points) on 4 vCPUs (AMD EPYC), summing to 4.1 min.", "r²SCAN relaxation in a fixed cell, 5 runs (cell with vacuum): from 57 s (44 atoms, 6 k-points, 8 steps) to 2.7 min (110 atoms, 4 k-points, 8 steps) on 16 vCPUs (AMD EPYC), summing to 7.3 min.", "r²SCAN single point with band energies, 2 runs (cell with vacuum): 2.8 min (66 atoms, 12 k-points, bands at 17 k-points) and 4.3 min (110 atoms, 4 k-points, bands at 14 k-points) on 16 vCPUs (AMD EPYC).", "r²SCAN single point with band energies, 2 runs (22 atoms, bands at 1 k-point): 27 s (18 k-points) and 37 s (32 k-points) on 4 vCPUs (AMD EPYC).", "HSE06 single point (22 atoms, 32 k-points): 32 s on 32 vCPUs (AMD EPYC).", "HSE06 single point, 2 runs (cell with vacuum): 3.9 min (66 atoms, 1 k-point) and 34 min (44 atoms, 6 k-points) on 16 vCPUs (AMD EPYC).", "Together these used 40 vCPU-hours.", "These runs were for 8 cuts of its faces together."]}}